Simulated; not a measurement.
{"property": "XPS core-level shifts at a defect", "host": "monoclinic ZrO₂", "formula": "ZrO2", "space_group": "P2_1/c", "defect": "Al on a site of Zr next to La on a site of Zr", "symbol": "Al_Zr–La_Zr(-2)", "charge": -2, "series": ["Core-level shifts of Al in monoclinic ZrO₂", "Core-level shifts of the host's atoms around a guest on a site of Zr next to La on a site of Zr in monoclinic ZrO₂"], "method": "Every value is calculated by DFT, and not measured, in the plane-wave PAW program VASP 6.6.1. The cell has 144 sites, on a lattice from r²SCAN in our DFT code, with one mean-value k-point, a cutoff of 410 eV and the PAW files Al_GW, La, O and Zr_sv. The start is the lowest state of this charge in an earlier search of many sites, shapes and spins, in r²SCAN and HSE06. Its relaxation is in the meta-GGA r²SCAN, as a closed shell. That state's bonds, charges and core levels are used to choose at most three atoms, within 5.5 Å of the defect. On that structure, r²SCAN, the screened hybrid HSE06 and the GGA PBEsol give each one's binding energy as the difference of two total energies (ΔSCF), without and with a whole core hole. Its electron leaves the cell, the valence electrons relax, and the atoms and the other core electrons are held. The hole has no spin, and there is no spin–orbit coupling. Such an energy holds a constant of the PAW file, so only its shift is given, from a reference in the same supercell. Our own code aligns each cell with the perfect one by its far atoms' core levels, and takes out the potential of a charged defect's images, as Kumagai and Oba's point charges (Phys. Rev. B 89, 195205) in the crystal's calculated static permittivity. Bader charges are from critic2, with the smooth valence density summed in the whole density's basins, so they can differ from all-electron ones. The warm-ups start from neutral atoms' density, which in a charged cell draws a harmless warning from VASP's mixer (BRMIX).", "definitions": "A positive shift is to a higher binding energy. It's that between two peaks of one sample, with one Fermi level, in the limit of few defects. A defect that moves the Fermi level also moves all the peaks together, which isn't counted. A charged defect's own potential is counted, with no screening by free carriers or by a nearby defect of the other sign. The initial-state part is from the Kohn–Sham core level in the ground state, and the screening part is the rest, which is negative where the electrons screen the hole better than at the reference. The final state is the one that an SCF with a closed shell reached, and there are no satellites, widths or intensities. Few atoms lie beside a dilute defect, so a shift doesn't show that its peak could be seen. A small v is a vacancy.", "lab_check": "This method missed its lab check, whose mark was a mean miss of 25%. On 36 shifts of a host's atom with one or two known bonds changed, r²SCAN's mean miss was 0.63 eV, or 56% of the measured shifts' mean size (59% in HSE06 and 52% in PBEsol). Of the 34 that were measured at 0.3 eV or more, it gave 33 the right sign and 1 almost no shift, but it gave the smaller shift of Si–H in silicon the wrong sign. All are lines of O, C, Si, Ge or As, so no metal's line was checked, and none was measured at a lone defect in a bulk crystal. They are of the same bond at a surface, at an interface or in a film, where its strain, screening and charge differ. Our shift was too large in 13 of the 14 where our defect was charged (mostly O–H), and too small in 15 of the 22 where it was neutral. On 6 shifts between two forms of a guest, mostly in heavily doped or implanted samples, r²SCAN's mean miss was 2.55 eV (89%), with every sign right. Most of that miss is from two shifts in SiO₂ between forms of opposite charge, which it made about 2.5 times too large.", "known_error": "In our tests in r²SCAN, a cell about twice as large moved 35 shifts at 16 charged defects by a mean 0.02 eV (1.5% of their mean size) and at most 0.08, and 12 shifts at 6 neutral ones by a mean 0.04 eV (6%) and at most 0.15, at a deep defect in silicon. A cutoff of 600 eV with harder PAW files for the light elements moved 20 shifts by a mean 0.01 eV (0.7%). Like atoms' core levels in the perfect cells differ by up to 0.04 eV, and mostly by under 0.01, so a shift of under 0.1 eV means little. Searching 61 defects again, with three times the random moves, found a lower state at 7 of their 183 stable charges (4%).", "notes": ["La's own line isn't given, as charge that falls into its 4f shell splits that line.", "In our tests on a few gas molecules, the frozen core of this PAW file for Al put two Al 2p shifts a mean 0.15 eV (12%) off all-electron ΔSCF's in PySCF."], "lines": [{"line": "Al 2p", "atom": "Al2", "which": "the defect's own Al", "neighbours_in_r²SCAN": "6 O at 1.84 to 2.11 Å", "Bader_charge_in_r²SCAN_e": 2.52, "against": "the line of Al_Zr(-1) in the same crystal", "shift_eV": {"r²SCAN": -0.41, "HSE06": -0.42, "PBEsol": -0.39}, "agreement_between_methods": "The three methods agree on the sign. They span 0.03 eV, or 7% of their mean size.", "parts_in_r²SCAN_eV": {"initial_state": -0.42, "screening": 0.01}, "alignment_and_images_included_in_r²SCAN_eV": -0.07, "reference_sites_in_r²SCAN": [{"neighbours": "6 O at 1.86 to 2.14 Å", "Bader_charge_e": 2.52}]}, {"line": "O 1s", "atom": "O3", "which": "the O whose bonds the defect changes most, or one of several such, which is on or near a site of its own, 1.8 Å from the nearest part of the defect", "neighbours_in_r²SCAN": "1 Al at 1.84 Å, 1 Zr at 2.07 Å and 1 La at 2.32 Å", "Bader_charge_in_r²SCAN_e": -1.43, "against": "the line of O on the same kind of site in the perfect crystal", "shift_eV": {"r²SCAN": -0.89, "HSE06": -0.93, "PBEsol": -0.86}, "shift_from_the_mean_line_of_all_its_sites_eV": {"r²SCAN": -1.11, "HSE06": -1.18, "PBEsol": -1.08}, "agreement_between_methods": "The three methods agree on the sign. They span 0.07 eV, or 8% of their mean size.", "parts_in_r²SCAN_eV": {"initial_state": -1.08, "screening": 0.19}, "alignment_and_images_included_in_r²SCAN_eV": -0.32, "reference_sites_in_r²SCAN": [{"share": 0.5, "neighbours": "4 Zr at 2.15 to 2.27 Å", "Bader_charge_e": -1.36, "shift_from_the_mean_eV": 0.22}, {"is_this_atom's": true, "share": 0.5, "neighbours": "3 Zr at 2.05 to 2.16 Å", "Bader_charge_e": -1.3, "shift_from_the_mean_eV": -0.22}]}, {"line": "Zr 3d", "atom": "Zr17", "which": "of the Zr at and around the defect, the one with the largest initial-state shift, which is on or near a site of its own, 3.3 Å from the nearest part of the defect", "neighbours_in_r²SCAN": "7 O at 2.07 to 2.33 Å", "Bader_charge_in_r²SCAN_e": 2.63, "against": "the line of Zr in the perfect crystal", "shift_eV": {"r²SCAN": -0.68, "HSE06": -0.7, "PBEsol": -0.65}, "agreement_between_methods": "The three methods agree on the sign. They span 0.05 eV, or 7% of their mean size.", "parts_in_r²SCAN_eV": {"initial_state": -0.68, "screening": 0.0}, "alignment_and_images_included_in_r²SCAN_eV": -0.31, "reference_sites_in_r²SCAN": [{"neighbours": "7 O at 2.05 to 2.27 Å", "Bader_charge_e": 2.66}]}], "structure_in_r²SCAN": {"shape": "One La lies 0.32 Å from a 7-fold site of Zr, with 7 O at 2.26 to 2.55 Å. One Al lies on a 7-fold site of Zr, with 6 O at 1.84 to 2.11 Å. Those two atoms are 3.70 Å apart.", "largest_force_eV_per_Å": 0.03, "triplet_above_the_closed_shell_at_this_structure_and_k_point_eV": 4.12, "nearest_and_most_shifted_atoms": {"columns": "atom, x, y and z (Å from the defect's middle), Bader charge (e), and initial-state shift (eV; Al 2p, O 1s and Zr 3d) from its own site in the perfect crystal, or for one of the defect's own atoms from its reference", "rows": ["La1 -1.300 1.293 0.259 +2.14 –", "Al2 1.300 -1.293 -0.258 +2.52 -0.42", "O3 0.623 0.096 0.745 -1.43 -1.08", "O4 -0.301 -2.253 -0.401 -1.40 -0.52", "O5 0.568 -0.447 -1.882 -1.39 -0.40", "O6 2.061 -2.406 1.239 -1.43 -0.57", "O7 2.394 -2.648 -1.294 -1.42 -0.33", "O8 2.890 -0.097 -0.975 -1.42 -0.61", "O9 -0.314 3.211 -0.414 -1.29 -0.64", "O10 -2.346 -0.161 -1.205 -1.35 -0.44", "O11 -0.637 2.166 2.360 -1.30 -0.60", "O12 -2.735 -0.187 1.604 -1.35 -0.38", "O13 -2.712 2.588 -1.400 -1.35 -0.53", "O14 -3.143 2.631 1.398 -1.36 -0.56", "O15 2.867 0.156 1.859 -1.29 -1.10", "Zr16 -1.114 -1.582 -2.291 +2.65 -0.39", "Zr17 1.047 0.960 2.577 +2.63 -0.68"]}, "references": {"Al_Zr(-1)": "One Al lies on a 7-fold site of Zr, with 6 O at 1.86 to 2.14 Å."}, "primitive_cell_Å": ["5.1534 0.0000 -0.0098", "0.0000 5.2249 0.0000", "-0.8617 0.0000 5.2606"], "supercell_matrix": [[-1, -2, -1], [1, -2, 1], [-2, 1, 1]], "nearest_image_Å": 12.5}, "run_times": ["r²SCAN relaxation in VASP, with core levels and a triplet's single point, 2 runs (144 atoms): 822 to 1,345 s each on 16 vCPUs (AMD EPYC).", "r²SCAN relaxation of the perfect cell in VASP, with core levels and Bader charges (144 atoms): 405 s on 16 vCPUs (AMD EPYC).", "r²SCAN single point in VASP, and its Bader charges in critic2, 3 runs (144 atoms): 170 to 455 s each on 16 vCPUs (AMD EPYC).", "r²SCAN single points without a core hole and with each, in VASP, from a semilocal warm-up, 4 runs (144 atoms): 380 to 792 s each on 16 vCPUs (AMD EPYC).", "HSE06 single point without a core hole, in VASP, from a semilocal warm-up, 3 runs (144 atoms): 1,295 to 1,669 s each on 16 vCPUs (AMD EPYC, Intel Xeon).", "HSE06 single point with a core hole, in VASP, from a semilocal warm-up, 7 runs (144 atoms): 1,145 to 1,984 s each on 16 vCPUs (AMD EPYC, Intel Xeon).", "PBEsol single points without a core hole and with each, in VASP, from a semilocal warm-up, 4 runs (144 atoms): 235 to 828 s each on 16 vCPUs (AMD EPYC).", "PBEsol single point without a core hole, in VASP, from a semilocal warm-up (144 atoms): 140 s on 16 vCPUs (AMD EPYC)."]}